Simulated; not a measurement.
{"formula": "Rb2BaOsO4", "space_group": "I-4", "property": "magnetic ground state among collinear orders", "method": {"name": "r²SCAN", "program": "dft", "known_error": "On insulators without a U in our tests, it told rightly whether a magnet has a net moment or is an antiferromagnet in 124 of 135, missed measured ordered moments by 0.4 μB on average, and gave an order to 9 of 22 that really have none. Its competing phases and elements may have used any of our builds. Put on one zero, their energies agreed within 0.13 meV per atom in nine of ten, but about one magnetic run in fifty ended in another state."}, "notes": ["The moments are spins alone, and a site's is that within a sphere whose radius is about 0.4 of its atom's shortest bond. That holds only a third to three quarters of a 4d or 5d ion's spin.", "The values with spin–orbit coupling rest on a further run, with no atom moved and the spins started along c. All the others leave it out.", "With spin–orbit coupling a gap in r²SCAN is usually too narrow, so it needn't be nearer the real one than the gap without.", "The magnetic orders were compared without spin–orbit coupling, which is strong on Os, and can change which is lowest."], "caution": "Some of these results are doubtful; see the notes after them.", "values": {"magnetic_order": "ferromagnetic", "kind_of_order_is_decided_in_this_method": false, "net_moment_μB_per_formula_unit": 2.0, "magnetisation_T": 0.15, "site_moments_μB": {"Os": 0.8, "O": 0.14}, "with_spin_orbit": {"sizes_of_spin_moments_μB": {"Os": 0.76}, "net_spin_moment_μB_per_formula_unit": 1.91}, "without_it_on_the_same_k_points": {"sizes_of_spin_moments_μB": {"Os": 0.8}, "net_spin_moment_μB_per_formula_unit": 2.0}, "list_of_orders": [{"order": "parallel spins", "energy_meV_per_magnetic_atom": 0}, {"order": "spins opposed in half of the Os–Os pairs at 5.84 Å, all at 6.46 Å and all at 7.29 Å", "energy_meV_per_magnetic_atom": 0.6}, {"order": "spins opposed in half of the Os–Os pairs at 5.84 Å, half at 6.46 Å and all at 7.29 Å", "energy_meV_per_magnetic_atom": 0.7}, {"order": "spins opposed in half of the Os–Os pairs at 5.84 Å, all at 6.46 Å and none at 7.29 Å", "energy_meV_per_magnetic_atom": 0.7}, {"order": "spins opposed in all of the Os–Os pairs at 5.84 Å, none at 6.46 Å and none at 7.29 Å", "energy_meV_per_magnetic_atom": 3.2}]}, "structure": {"cell": {"a": 6.459, "c": 7.285}, "sites": [["Rb", "2a", 0, 0, 0], ["Rb", "2c", 0, 0.5, 0.25], ["Ba", "2b", 0, 0, 0.5], ["Os", "2d", 0, 0.5, 0.75], ["O", "8g", 0.1947, 0.2825, 0.7407]], "relaxed_in": "r²SCAN", "starting_structure": "a calculated one from the Alexandria database"}, "ground_state": {"method": "r²SCAN", "program": "dft", "energy_above_hull_meV_per_atom": 34}, "notes_on_the_results": {"notes": ["By their coarse meshes of k-points, the list's energies can be several meV off.", "The magnetic order is undecided, since the lowest states are too close to rank with confidence. One of them has opposed spins and no net moment, and the values are for another.", "This is the lowest state found from seven collinear starts. The list's distances and energies, per Os, are from rougher runs with fewer k-points, on the structure relaxed from parallel spins. With the full k-points, and relaxed only where that promised a gain, the best other state of short period (spins opposed in half of the pairs at 5.84 Å, half at 6.46 Å and all at 7.29 Å) lies 0.7 meV per Os higher. An order that turns over less often, as with two layers up and two down, or unevenly, as with one spin in four, lies closer to parallel spins, at +0.6 meV per Os with the full k-points, but isn't counted as the best other state. The gap depends on the order: in r²SCAN and on the same k-points, another state, with opposed spins and no net moment, has a gap that is 0.20 eV wider. The list leaves out further states, from +1.4 up.", "Without a U, the gap in r²SCAN of a compound with moments on an open d shell can be several times too narrow."]}}